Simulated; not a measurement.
{"formula": "Ag2WO4", "space_group": "Pnnm", "property": "an insulator's quasiparticle gap, as photoemission measures it", "method": {"name": "G₀W₀, starting from the crystal as relaxed in r²SCAN", "program": "dft", "settings": {"start": "PBE"}, "as_run": ["G₀W₀ from PBE, by the DFT code, on the structure that r²SCAN relaxed in the DFT code, with the screening's full dependence on frequency and without spin–orbit coupling or phonons."], "by_quantity": ["band gap, least direct gap: G₀W₀ from PBE"], "in_general": "One step of many-body perturbation theory corrects a starting functional's band edges for screened exchange and correlation. Excitons, phonons and spin–orbit coupling, which usually lower absorption edges, are left out. Started from r²SCAN it averaged 0.1 eV above 24 simple solids' measured gaps, and started from HSE06 0.3, scattering by 0.2. Those tests extrapolated the basis, where this calculation takes the DFT code's correction for it, and their errors needn't hold where compact d or f levels form a band edge. The DFT code calculates the quasiparticle levels. Our own scripts extrapolate them in k-points, apply the DFT code's correction for the incomplete basis, interpolate the corrections onto the crystal's denser bands, and for heavy atoms may estimate spin–orbit coupling from its effect in r²SCAN.", "caveats": ["One step of GW depends on its start. From PBE it usually leaves gaps too narrow, most with shallow filled d levels, or where it more than doubles PBE's gap."]}, "notes": ["G₀W₀ from PBE, by the DFT code, on the structure that r²SCAN relaxed in the DFT code, with the screening's full dependence on frequency and without spin–orbit coupling or phonons."], "caution": "Some of these results are doubtful; see the notes after them.", "structure": {"cell": {"a": 6.169, "b": 10.136, "c": 12.125}, "sites": [["Ag", "2a", 0, 0, 0], ["Ag", "2c", 0, 0.5, 0], ["Ag", "4e", 0, 0, 0.2818], ["Ag", "8h", 0.0117, 0.2456, 0.1491], ["W", "4f", 0, 0.5, 0.3558], ["W", "4g", 0.4858, 0.7262, 0], ["O", "4g", 0.2961, 0.3896, 0], ["O", "4g", 0.3391, 0.916, 0], ["O", "8h", 0.1655, 0.6535, 0.3896], ["O", "8h", 0.1823, 0.1748, 0.3867], ["O", "8h", 0.1857, 0.4228, 0.2637]], "relaxed_in": "r²SCAN", "starting_structure": "a calculated one from the Materials Project"}, "values": {"band_gap_by_G₀W₀_from_PBE_in_eV": 3.02, "least_direct_gap_by_G₀W₀_from_PBE_in_eV": 3.03, "excess_of_the_least_direct_gap_over_the_band_gap_by_G₀W₀_from_PBE_in_eV": 0.02}, "notes_on_the_results": {"notes": ["Band gap by G₀W₀: 3.02 eV, indirect, from Γ to the zone-boundary point k = (0, 0.5, 0). The least direct gap is 3.03 eV, at the zone-boundary point k = (0, 0.5, 0). Other k-points, in another valley or along a flat band, lie so near an edge in energy that whether the gap is direct is too close to tell. Taken at face value, the valence band is about as high at a point near k = (0.25, 0.25, 0.17) as at Γ, and the conduction band is about as high at the zone-boundary point k = (0, 0.5, 0.5) as at the zone-boundary point k = (0, 0.5, 0). Here k is in the reciprocal axes of the conventional cell.", "In PBE, G₀W₀'s two edge states lie 1.52 eV apart. With bare exact exchange in place of PBE's exchange and correlation they would lie 10.6 eV apart, so screening takes back 7.6 eV. The quasiparticles' weights Z are 0.74 at the top and 0.78 at the bottom.", "Convergence: 8 k-points, with the screening and the empty bands cut off at 100 eV, give an unconverged 2.57 eV between the final edge states. Extrapolating the mesh, from 4 and 8 points, changes that by −0.01 eV. The DFT code's own correction for the incomplete basis, taken from two further runs on that finer mesh, one without it and one with it and with the program's own choice of bands and screening cutoff, changes those states' separation by +0.45 eV. The numerical error is about ±0.25 eV, mostly from the basis. That error's share from the basis isn't measured for this crystal, but is taken as 40% of the correction, and at least 0.25 eV.", "The compact d levels of Ag converge very slowly with the basis in GW, so where they form a band edge, the gap rests on the DFT code's correction for that basis, and may be off by a few tenths of an eV. Spin–orbit coupling narrows r²SCAN's gap by 0.05 eV."], "on_the_method": {"caveats": ["The compact d levels of Ag converge very slowly with the basis in GW, so where they form a band edge, the gap rests on the DFT code's correction for that basis, and may be off by a few tenths of an eV.", "The numerical error is about ±0.25 eV, mostly from the basis. That error's share from the basis isn't measured for this crystal, but is taken as 40% of the correction, and at least 0.25 eV."], "uncertainty_of_the_calculation": {"band gap": "0.25 eV"}}}, "run_times": {"this_calculation": ["G₀W₀@PBE quasiparticle energies with their ground state (56 atoms, 4 k-points, 2,026 bands, 100 eV screening cutoff): 15 min on 16 vCPUs (AMD EPYC).", "G₀W₀@PBE quasiparticle energies with their ground state (56 atoms, 8 k-points, 2,026 bands, 100 eV screening cutoff): 15 min on 60 vCPUs (AMD EPYC).", "G₀W₀@PBE quasiparticle energies without the basis correction, with their ground state (56 atoms, 8 k-points, 2,026 bands, 100 eV screening cutoff): 7.5 min on 16 vCPUs (Intel Xeon).", "G₀W₀@PBE quasiparticle energies with the basis correction, with their ground state (56 atoms, 8 k-points, 1,327 bands, 101 eV screening cutoff): 9.7 min on 16 vCPUs (Intel Xeon).", "r²SCAN single point with band energies (56 atoms, 12 k-points, bands at 1 k-point): 44 s on 4 vCPUs (Intel Xeon).", "r²SCAN single point with band energies (56 atoms, 12 k-points, bands at 2 k-points): 10 s on 16 vCPUs (AMD EPYC).", "r²SCAN+SOC single point with band energies (56 atoms, 12 k-points, with a search for the band edges over many further k-points): 2.5 min on 16 vCPUs (AMD EPYC).", "Together these used 24 vCPU-hours."]}}